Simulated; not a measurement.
{"formula": "MnI2", "space_group": "P-3m1", "property": "relaxed structure and ground state", "method": {"name": "r²SCAN", "program": "ABINIT 10.8.3", "in_general": "The crystal is relaxed with density functional theory in ABINIT, a plane-wave PAW code, using r²SCAN, a meta-GGA functional, with spin. DFT starts from a learned potential's guess (PET-MAD or PET-OMat) where that lies near the starting structure, and from the starting structure too where the guess goes far. A few collinear magnetic orders are tried wherever a moment survives, and the relaxation keeps the starting symmetry unless such an order lowers it. All this is at 0 K, for perfectly ordered crystals, without zero-point energy, spin–orbit coupling, a Hubbard U or long-range dispersion forces. ABINIT's PAW files are the JTH set, which was made with PBE.", "caveats": ["Spin–orbit coupling, which is left out, may narrow this gap. In our tests on 207 iodides, pooled over methods from PBE and r²SCAN to hybrids and G₀W₀, it took 0.2 eV off the gap in the median, and up to 0.5."]}, "values": {"volume_Å3_per_atom": 35.55, "density_g_per_cm3": 4.81, "formation_energy_eV_per_atom": -0.836, "band_gap_eV": 2.56, "least_direct_gap_eV": 2.61, "magnetic_order": "antiferromagnetic", "net_spin_moment_μB_per_formula_unit": 0.0, "largest_atomic_spin_moment_μB": 4.56}, "structure": {"cell": {"a": 4.157, "c": 7.127}, "sites": [["Mn", "1a", 0, 0, 0], ["I", "2d", "1/3", "2/3", 0.2324]], "relaxed_in": "r²SCAN", "starting_structure": "a calculated one from the Materials Project", "before_relaxation": {"space_group": "P-3m1", "cell": {"a": 4.169, "c": 7.146}, "sites": [["Mn", "1a", 0, 0, 0], ["I", "2d", "1/3", "2/3", 0.2309]]}}, "measured": ["Measured at an unlisted temperature: a = 4.160 Å and c = 6.820 Å (Wyckoff, Crystal Structures, volume 1, 1963; COD 9009110). The relaxed volume is 4.3% larger. Only the cell is compared, since that entry's coordinates are uncertain."], "notes_on_the_results": {"notes": ["Relaxed MnI₂: space group P-3m1, 3 atoms in the primitive cell, 35.55 Å³ per atom, 4.81 g/cm³", "Neighbours: Mn has 6 I at 2.92 Å [MnI₆ octahedron]. I has 3 Mn at 2.92 Å.", "The strongest bonds, judged by their lengths, form layers, and the shortest contact between those is I–I at 4.51 Å.", "Formation energy: −0.836 eV per atom, from antiferromagnetic δ-Mn (space group Im-3m, lower in r²SCAN than its usual form) and solid I₂ (space group Cmce).", "Magnetism: antiferromagnetic, with no net moment. Spins are opposed in 2/3 of the Mn–Mn pairs at 4.16 Å. The moments within atomic spheres, whose radii are about 0.4 of each atom's shortest bond and so grow with it, are Mn ±4.56 μB.", "This is the lowest state found from six collinear starts. On the structure relaxed from parallel spins, rougher runs with fewer k-points give the states these energies in meV per Mn, by the share of Mn–Mn pairs that are opposed: this order (2/3 at 4.16 Å, all at 7.14 Å and 1/3 at 7.21 Å), −1.9; none at 4.16 Å, all at 7.14 Å and none at 7.21 Å, −1.3; 2/3 at 4.16 Å, none at 7.14 Å and 1/3 at 7.21 Å, −1.0; 2/3 at 4.16 Å, all at 7.14 Å and 2/3 at 7.21 Å, −0.8; parallel, 0. With each relaxed and with the full k-points, this state lies 2.3 meV per Mn below parallel spins. The list leaves out further states, from +0.2 up.", "Band gap (r²SCAN): 2.56 eV, indirect. The least direct gap is 2.61 eV. That is in the zone of the magnetic cell, which is 4 times as large as the crystal's primitive cell and folds its bands. Spin–orbit coupling, which is left out, may narrow this gap. In our tests on 207 iodides, pooled over methods from PBE and r²SCAN to hybrids and G₀W₀, it took 0.2 eV off the gap in the median, and up to 0.5."]}, "run_times": {"this_calculation": ["ABINIT, r²SCAN single point, 10 runs (spin-polarised, light settings): from 65 s (3 atoms, 75 k-points) to 15 min (12 atoms, 48 k-points) on 16 vCPUs, summing to 40 min.", "The learned potential PET-OMat, finite-difference Hessian to precondition DFT's relaxation, 5 runs: from 8 s (3 atoms) to 10 s (6 atoms) on 4 vCPUs (Intel Xeon), summing to 44 s.", "ABINIT, r²SCAN relaxation, 5 runs (spin-polarised): from 8.3 min (3 atoms, 240 k-points, 3 steps) to 63 min (12 atoms, 72 k-points, 3 steps) on 16 vCPUs, summing to 1.8 h.", "ABINIT, r²SCAN single point with band energies (12 atoms, 72 k-points, bands at 137 k-points, spin-polarised): 48 min on 16 vCPUs (AMD EPYC).", "Together these used 52 vCPU-hours."]}}